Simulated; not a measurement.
{"formula": "SmCrO3", "space_group": "Pnma", "property": "magnetic ordering temperature, exchange couplings and magnons", "method": {"name": "r²SCAN linear response, with a classical Monte Carlo", "program": "Our DFT code and UppASD 6.0.2", "known_error": "On insulators it came within a fifth of the measured ordering temperature for 10 of 16 in our first test, but within a quarter for only 3 of 11 in a second, where it gave 0.5 to 5 times the measured one."}, "notes": ["The spins are turned slightly, with all the electrons free to relax, and the energy is mapped on E = −Σ J e·e over pairs of unit vectors, so a positive J favours parallel spins.", "The magnons are from linear spin-wave theory without anisotropy.", "The response is on a k-mesh of 96 points, with 212 empty bands and a smearing of 0.05 eV.", "The response leaves out the U with which the crystal was relaxed.", "The Curie–Weiss temperature is much rougher than an ordering temperature, and can have the wrong sign where couplings compete.", "A coupling's neighbours are the number of such pairs that an atom of its first site has, on average.", "With the same couplings, quantum spins S would have mean-field and Curie–Weiss temperatures (S + 1)/S times as large as these classical ones.", "For Cr, Mn, Fe and Ni, r²SCAN's couplings are about 1.1 to 1.7 times too strong (judging by Alaei et al., arXiv:2504.15764). Classical spins order too low, which partly hides that in the temperature.", "The remaining notes are on the crystal's structure and ground state.", "Sm is calculated as trivalent, with its 4f electrons held in the core, so their moment and levels are left out. Its PAW file is pslibrary's, regenerated with an added f projector that was set by agreement with VASP.", "Sm's empty 4f level may really lie below the conduction band, and narrow the gap.", "In our tests on oxides, the gap in r²SCAN with a U missed measured ones by 0.5 eV on average, and was about as often too wide as too narrow.", "r²SCAN+U can choose the wrong magnetic order, or give one to a crystal that really has none."], "caution": "The crystal's structure or ground state is in some doubt; see the notes after the results.", "values": {"neel_temperature_without_4f_moments_K": 140, "mean_field_temperature_without_4f_moments_K": 196, "curie_weiss_temperature_without_4f_moments_K": -208, "model_keeps_the_order": true, "magnon_bandwidth_meV": 36, "fastest_magnon_speed_km_per_s": 12, "mean_spins_with_what_they_induce_μB": {"Cr": 2.93}, "chief_couplings": [{"pair": "Cr–Cr", "distance_Å": 3.82, "neighbours": 2, "spins": "opposed", "J_meV": -8.7}, {"pair": "Cr–Cr", "distance_Å": 3.85, "neighbours": 4, "spins": "opposed", "J_meV": -8.7}, {"pair": "Cr–Cr", "distance_Å": 5.43, "neighbours": 4, "spins": "parallel", "J_meV": -0.25}, {"pair": "Cr–Cr", "distance_Å": 5.43, "neighbours": 4, "spins": "parallel", "J_meV": -0.16}, {"pair": "Cr–Cr", "distance_Å": 5.53, "neighbours": 2, "spins": "parallel", "J_meV": -0.44}]}, "structure": {"cell": {"a": 5.534, "b": 7.648, "c": 5.35}, "sites": [["Sm", "4c", 0.0565, 0.25, 0.4862], ["Cr", "4a", 0, 0, 0], ["O", "4c", 0.475, 0.25, 0.5904], ["O", "8d", 0.205, 0.5475, 0.7027]], "relaxed_in": "r²SCAN+U (U = 1 eV on Cr)", "starting_structure": "a calculated one from the Materials Project"}, "measured": ["The measured magnetic order of its Cr atoms is antiferromagnetic, down to 5 K, by SQUID magnetometry, on a polycrystal (Xiang et al., RSC Advances, 2018).", "The measured Néel temperature of its Cr atoms is 193 K, by SQUID magnetometry, on a polycrystal (Xiang et al., RSC Advances, 2018).", "A real order can be non-collinear, or repeat over a longer distance than any of the few arrangements that are calculated."], "ground_state": {"method": "r²SCAN+U", "program": "our DFT code", "energy_above_hull_meV_per_atom": 0, "magnetic_order_without_4f_moments": "antiferromagnetic"}, "notes_on_the_results": {"notes": ["In this calculation it is an insulator. The 4f spins of Sm are left out, since those electrons are held in the core. So these results are for the other spins alone. In the real crystal the 4f spins couple to those, which can change the order, its temperature and its magnons, most where the other spins' own couplings are weak.", "All of one atom's couplings add up to: Cr +50.6 meV. In such a sum each counts as positive where it favours this order. The model fades them out between 7 and 14 Å, and each sum is of the faded ones, though the chief couplings are given whole. In the model, parallel spins lie 52 meV per spin above this order, with the structure held.", "In the model this order is stable against every small turn, so no spiral, canting or other order lies lower.", "The remaining notes are on the crystal's structure and ground state.", "Learned potentials relaxed some other structures of this formula and put them higher, and DFT didn't calculate them, so one may still be lower."]}, "run_times": {"this_property": ["Our DFT code, r²SCAN single point (20 atoms, 72 k-points, spin-polarised, light settings): 8 s on 16 vCPUs (AMD EPYC).", "Our DFT code, r²SCAN single point with exchange couplings (20 atoms, 96 k-points, spin-polarised): 4.2 min on 16 vCPUs (AMD EPYC).", "UppASD, classical Heisenberg Monte Carlo temperature scan with the model's ground state and spin waves (4 spins and 396 couplings per cell, supercells of some thousands of spins): 22 s on 16 vCPUs (AMD EPYC).", "Together these used 76 vCPU-minutes."]}}